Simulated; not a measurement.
{"formula": "Mg3CdO4", "space_group": "Pmn2_1", "property": "refractive index and optical absorption", "method": {"name": "r²SCAN by independent particles, moved to HSE06's gap, without excitons, local fields, phonons or spin–orbit coupling", "program": "dft", "known_error": "In our tests on 54 crystals with direct gaps over 1.2 eV, it missed the refractive index measured below the gap by 3% on average, while Abbe numbers were about a quarter too high, and absorption near the edge was often only half the measured."}, "notes": ["The onsets share the error of HSE06's gap. In our tests on 31 oxides and halides of Zn, Cd, Ga, In, Ge, Sn or Sb, HSE06's gap was nearly always narrower than the measured one, by 0.55 eV on average.", "The remaining notes are on the crystal's structure and ground state.", "The gap in r²SCAN is typically 20 to 30% too narrow, by our tests."], "caution": "The crystal's structure or ground state is in some doubt; see the notes after the results.", "values": {"refractive_index_at_long_wavelengths": 1.76, "electronic_permittivity": 3.09, "refractive_index_at_589_nm": 1.8, "refractive_index_at_589_nm_by_polarisation": {"along a": 1.79, "along b": 1.79, "along c": 1.81}, "birefringence_at_long_wavelengths": 0.019, "birefringence_at_589_nm": 0.023, "abbe_number": 26, "onset_of_direct_absorption_at_1_per_μm_eV": 3.87, "onset_above_band_gap_eV": 0.15, "onset_of_direct_absorption_at_10_per_μm_eV": 4.39, "direct_absorption_at_589_nm_per_μm": 0, "efficiency_of_an_ideal_solar_cell_0.5_μm_thick_by_direct_absorption_percent": 0.1}, "structure": {"cell": {"a": 6.705, "b": 5.798, "c": 5.269}, "sites": [["Mg", "2a", 0, 0.1748, 0], ["Mg", "4b", 0.2488, 0.6642, 0.0006], ["Cd", "2a", 0, 0.8355, 0.5057], ["O", "2a", 0, 0.1978, 0.6256], ["O", "2a", 0, 0.8402, 0.0797], ["O", "4b", 0.2311, 0.3457, 0.127]], "relaxed_in": "r²SCAN", "starting_structure": "a calculated one from the Alexandria database"}, "ground_state": {"method": "r²SCAN", "program": "dft", "energy_above_hull_meV_per_atom": 106, "magnetic_order": "none"}, "notes_on_the_results": {"notes": ["Every transition is moved up by 0.98 eV, which makes the least direct gap 3.84 eV, as in HSE06. The band gap in HSE06 is 3.72 eV, and without phonons nothing is absorbed between the two.", "The transition across r²SCAN's least direct gap, at Γ, is allowed: its Kane energy 2|p|²/m is 4.12 eV, as a mean over polarisations (6.1 along a, 0.00 along b and 6.3 along c). That is summed over the 3 transitions within about 0.03 eV of the lowest. Another strong transition lies only 0.14 eV higher, and isn't counted.", "Some polarisation reaches 1 per μm at 3.86 eV, and at 3.98 eV all of them do, a spread of 0.12 eV. By axis, it is first reached at 3.86 eV along a, 3.98 eV along b and 3.87 eV along c.", "Up to 11 eV, the mean ε₂, smoothed, has peaks of 2.5 at 7.0 eV and 3.1 at 9.3 eV.", "The remaining notes are on the crystal's structure and ground state.", "Another structure of this formula, one built by analogy with a form of Ca₃CdO₄, in space group Cmmm, lies 29 meV per atom below the crystal."]}, "run_times": {"this_property": ["HSE06 single point with band energies (16 atoms, 54 k-points, bands at 7 k-points): 30 s on 16 vCPUs (AMD EPYC).", "r²SCAN single point with independent-particle optics, 2 runs (16 atoms, 96 k-points): 16 s (1 k-point for the optics, 25 empty bands) and 6.3 min (46 empty bands) on 4 vCPUs (AMD EPYC).", "Together these used 34 vCPU-minutes."]}}